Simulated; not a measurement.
{"formula": "Ca2ZrTiSi2O10", "space_group": "P-1", "property": "point defect", "of": {"defect": "O vacancy", "site": ["O", "2i", 0.2724, 0.3915, 0.1113]}, "method": {"name": "r²SCAN supercell at one k-point, searched from several starting structures in PBEsol, corrected for its size, and set against HSE06's band edges", "program": "VASP 6.6.1, with our DFT code for the band edges and the permittivity, and pydefect 0.10.1 for the correction", "known_error": "Seven anion vacancies' levels were 0.6 eV from measured ones on average; formation energies were 0.5 eV off for Schottky and Frenkel pairs, nearly all in halides, and a like calculation of neutral oxygen vacancies was 0.8 eV off."}, "notes": ["Charges from +2 to 0 were calculated, in a supercell of 80 atoms whose images lie 10.2 Å apart. There, at one mean-value k-point, away from Γ, VASP relaxed eight defect structures with PBEsol, and then, with r²SCAN, the best at each charge that the defect held. A relaxation stops, often at its first step in the second functional, once it is predicted to gain under 4 meV more in the first or 8 meV in the second, and that gain is counted. One that runs out of steps may have up to 50 meV left. The size correction (after Kumagai and Oba) uses a static permittivity of 12 to 28 by axis. Of three sites it is on the one that is lowest at a charge of +2, by 1.10 and 1.83 eV in PBEsol. Its other charges were started only there, and on another site its levels may differ. Of the five sites that O has, only three were calculated.", "The remaining notes are on the crystal's structure and ground state.", "In a wide-gap oxide of Ti, V, Nb, Ta, Mo or W, the gap in r²SCAN is typically 0 to 15% below the measured edge of absorption, by our tests."], "caution": "Some of these results are doubtful; see the notes after them.", "values": {"host_band_gap_eV": 5.01, "stable_charges": [2, 1, 0], "further_charges_may_be_stable": true, "transition_levels": [{"charges": "+2/+1", "above_valence_band_eV": 3.79, "below_conduction_band_eV": 1.23, "kind": "electron localised at the defect"}, {"charges": "+1/0", "above_valence_band_eV": null, "below_conduction_band_eV": null}], "formation_energy_with_fermi_level_at_valence_band_top_eV": {"+2": -5.79, "+1": -2.0, "0": 2.05}, "formation_energy_with_fermi_level_in_mid_gap_eV": -0.77, "growth_for_these_energies": {"favours_the_defect": "most", "chemical_potentials_from_elements_at_0_K_eV": {"O": -4.12}, "in_equilibrium_with": ["the phases into which the crystal would decompose, in its place", "solid CaSiO₃ from the Materials Project", "solid CaTiSiO₅ from the Materials Project", "solid Ca₃Ti₂Si₃O₁₂ from the Materials Project"]}, "opposite_growth": {"chemical_potentials_from_elements_at_0_K_eV": {"O": -1.1}, "in_equilibrium_with": ["the phases into which the crystal would decompose, in its place", "O₂ gas at 1000 K and 1 bar"], "adds_to_formation_energy_eV": 3.02}, "unpaired_electrons": {"+2": 0, "+1": 1, "0": 0}, "capture_of_a_carrier": {"charge_before": 1, "captures": "hole", "zero_phonon_line_eV": 3.79, "relaxation_energy_eV": 1.09, "mean_phonon_energy_meV": 85, "huang_rhys_factor": 12.8, "classical_barrier_to_nonradiative_capture_eV": 1.66, "emission_peak_if_radiative_eV": 2.7, "emission_width_at_300_K_eV": 0.75}}, "structure": {"cell": {"a": 5.415, "b": 5.583, "c": 7.252, "alpha": 104.26, "beta": 102.65, "gamma": 106.41}, "sites": [["Ca", "2i", 0.3373, 0.6684, 0.7041], ["Zr", "1a", 0, 0, 0], ["Ti", "1b", 0, 0, 0.5], ["Si", "2i", 0.323, 0.6858, 0.2556], ["O", "2i", 0.0876, 0.9294, 0.7379], ["O", "2i", 0.0943, 0.6815, 0.3733], ["O", "2i", 0.2724, 0.3915, 0.1113], ["O", "2i", 0.323, 0.8888, 0.1289], ["O", "2i", 0.3894, 0.2396, 0.5691]], "relaxed_in": "r²SCAN", "starting_structure": "a calculated one from the Materials Project"}, "ground_state": {"method": "r²SCAN", "program": "our DFT code", "energy_above_hull_meV_per_atom": 10, "magnetic_order": "none"}, "notes_on_the_results": {"notes": ["Aligned by the mean electrostatic potential, HSE06's valence-band top lies 0.74 eV below r²SCAN's, and its conduction-band bottom 0.62 eV above r²SCAN's, whose gap is 3.64 eV with the supercell's settings. Unless it is said below, a deep level stays put while those edges move, so its depth changes by that edge's shift.", "At the level (+2/+1) the electron is localised on a single Ti (one with 6 O neighbours). Its energy is taken from the orbital that it fills, in the distorted cell with that orbital empty, since r²SCAN would spread it out, and moves with the conduction-band bottom from r²SCAN to HSE06. The level (+1/0) isn't settled, since if the localised electron comes out too deep, it comes out too near the conduction band. The crossing (+2/0) doesn't depend on that, and lies 3.92 eV above the valence-band top.", "At a charge of +2, its nearest Si (at first 1.63 Å away) moves about 0.95 Å outwards. At a charge of 0, its nearest Si (at first 1.63 Å away) moves about 0.2 Å inwards. At a charge of +1 the defect has the localised electron. 90% of its orbital is on one Ti. The Ti's 6 bonds to O, of 1.83 to 2.37 Å, change by between −0.06 and +0.15 Å.", "These energies put the crystal 10 meV per atom above its competing phases of other formulas, which is within the functional's error, so it is taken as level with them, which narrows the chemical potentials' range or fixes them.", "At a charge of +1 the defect can capture a hole from the valence-band top, which frees 3.79 eV. The atoms then move, by 1.7 amu^½ Å in mass-weighted distance, and give 1.09 eV to phonons, so the emission peaks at 2.70 eV. Of that relaxation, 0.46 eV is the correction for the cell's size, mostly for the ions' polarisation beyond it. The motion and its forces are only those within the cell. By the forces that set off that motion, the phonons' mean energy is 85 meV, and so the Huang–Rhys factor is 13. That makes the band 0.72 eV wide at half its height in the cold, and 0.75 eV at 300 K. The two states' parabolas cross 1.7 eV up, which is the classical barrier to capture without light. Any error in HSE06's gap passes into these energies. Stiff modes rule the phonons' mean energy, so the Huang–Rhys factor is a lower bound. The hole is taken from its band's edge, though by this method it first traps itself in this crystal, by 1.06 eV, which would lower the zero-phonon line by as much. In our tests in GaN, this method's emission peaks were 0.15 to 0.9 eV too low.", "No run was made at a negative charge, since the search stops where PBEsol shows no level of the defect's own for more electrons, so such a state isn't ruled out.", "By this method an electron also traps itself in the perfect crystal, by 0.89 eV, so no more than the rest of its depth binds it to the defect.", "These numbers aren't settled, and are only for information. Counted from the valence-band top, the runs put the level (+1/0) at 4.05 eV.", "O₂ is taken as no richer than at 1000 K and 1 bar, and all else is at 0 K. With the Fermi level less than 2.89 eV above the valence-band top its energy is below zero, so it would form until it had pushed the Fermi level back.", "The charge +1 is stable by only 0.13 eV, which is within this method's error, so it may not be stable at all. In such a compound of Ti, HSE06's gap may be too wide as well as too narrow, and the levels' depths err with it. The edges' error also passes into the formation energies of charged states, and of those with a shallow or localised carrier."]}, "run_times": {"this_property": ["Our DFT code, r²SCAN single point (16 atoms, 60 k-points): 15 s on 4 vCPUs (Intel Xeon).", "Our DFT code, HSE06 single point with band energies (16 atoms, 36 k-points, bands at 2 k-points): 55 s on 16 vCPUs (AMD EPYC).", "Our DFT code, r²SCAN single point with band energies (16 atoms, 120 k-points, bands at 4 k-points): 9 s on 16 vCPUs (AMD EPYC).", "Our DFT code, r²SCAN DFPT Γ-point phonons, permittivity and Born charges with their ground state (16 atoms, 60 k-points, further k-points of its own for the field's response): 39 s on 16 vCPUs (AMD EPYC).", "pydefect, finite-size charge corrections, 16 runs: 2 to 5 s each on 4 vCPUs (AMD EPYC), summing to 44 s.", "Its runs, timed or not, include those on the perfect crystal, and any on an element, but not those behind its hull of competing phases."]}}